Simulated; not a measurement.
{"formula": "YNb2Fe2", "space_group": "I4/mmm", "property": "optical response and colour of a metal", "method": {"name": "r²SCAN", "program": "dft", "known_error": "In our tests on 21 metals, its reflectance near 633 nm missed the measured one by 4 percentage points in the median, but by 19 to 28 in copper, TiN and AuAl₂, and in an earlier test by 38 in VN."}, "notes": ["The spectrum is that of independent particles, without local fields or spin–orbit coupling. The free electrons' damping isn't calculated, but taken as 0.1 eV. The transitions between bands are smeared by 0.1 eV, and their lifetimes, which would smooth peaks and dips, are left out.", "A reflectance is a flat surface's at normal incidence, and the colour is that of its mirror reflection in daylight. They and ε are means over polarisations. The film is free-standing and has that mean ε, and the sunlight is AM1.5G. The sphere is far smaller than the wavelength, and a value for a range is a mean over photon energy. The dip is the lowest clear local minimum from 390 to 750 nm, and its place is only rough.", "These are the figures of the magnetic order that is given, and can change much with that order. The plasma energy and colour can be far off if the moments are false.", "The lowest plasmon is taken as the first energy at which ε₁ rises through zero with an ε₂ under 2, or under 5 if that zero is sharp. The strongest peak of energy loss can lie far higher. Over 8 eV ε₁ often grazes zero, so the plasmon can be many eV wide, and another zero could have counted. Its energy hasn't been tested against measurement.", "The remaining notes are on the crystal's structure and ground state.", "r²SCAN puts the magnetic metals Cr, Fe and Co too low in energy beside many of their compounds, so one that has been made can seem unstable, most of all where that element is among its competing phases.", "r²SCAN can give a metal moments that are too large, or that the real one lacks, and can choose the wrong order."], "structure": {"cell": {"a": 4.256, "c": 9.992}, "sites": [["Y", "2a", 0, 0, 0], ["Nb", "4d", 0, 0.5, 0.25], ["Fe", "4e", 0, 0, 0.3864]], "relaxed_in": "r²SCAN", "starting_structure": "a calculated one from the Alexandria database"}, "values": {"unscreened_plasma_energy_of_free_electrons_eV": 3.29, "least_unscreened_plasma_energy_over_polarisations_eV": 2.67, "polarisation_of_plasmon_and_onset": "across c", "lowest_plasmon_eV": 14.98, "interband_onset_eV": null, "reflectance_percent": {"450 nm": 56, "550 nm": 56, "633 nm": 54, "650 nm": 54}, "permittivity_at_633_nm": {"ε1": 6.4, "ε2": 26}, "dip_in_reflectance": {"wavelength_nm": 660, "reflectance_percent": 53}, "interband_ε2": {"0.5 eV": 48, "0.75 eV": 44, "1 eV": 36, "1.25 eV": 32, "1.5 eV": 29, "2 eV": 25, "3 eV": 23, "5 eV": 9.8}, "colour_CIELAB": {"L*": 79, "a*": -1, "b*": -1, "C*": 1}, "sunlight_absorbed_by_an_opaque_piece_percent": 43, "daylight_through_a_10_nm_film_percent": 17, "width_of_hyperbolic_range_eV": 0.0, "absorption_of_a_small_sphere_in_water_um2_per_um3": {"400 to 700 nm": 9.8, "700 to 1350 nm": 4.2}, "mean_interband_ε2_from_800_to_2500_nm": 36}, "ground_state": {"method": "r²SCAN", "program": "dft", "energy_above_hull_meV_per_atom": 181, "magnetic_order": "antiferromagnetic"}, "notes_on_the_results": {"notes": ["The free electrons' plasma energy is 3.29 eV (3.6 across c and 2.7 along c). The plasmon is given for light polarised across c, where the crystal conducts best. That polarisation's ε₁ first rises through zero at 0.61 eV, but with an ε₂ of 38 that is too damped to count as a plasmon. The lowest zero that is sharp, or has little loss, is the plasmon at 14.98 eV.", "For light polarised across c, the ε₂ of the transitions between bands is already over 1 at 0.3 eV, the lowest energy that is looked at, so no onset is given. A clear window, in which it stays under 1 just above the plasmon, is looked for only where the plasmon lies under 5 eV.", "At 633 nm, by axis, ε is 12 + 20i across c and −3.9 + 36i along c. Depending on the polarisation, it reflects 49% across c and 65% along c, a contrast of 16 points.", "The absorption of a small sphere of it in water has no strong, clear peak between 0.5 and 5 eV, but rises to 55 μm² per μm³ by 5 eV. The sphere's plasmon needs ε₁ near −3.5 and a small ε₂.", "From 1.88 eV to 3.13 eV, ε₁ is negative for one polarisation and positive for another, and that is the widest of several such stretches. But to count as hyperbolic it has to be larger in size than ε₂ in both, and no such range is 0.05 eV wide. Within that stretch it comes nearest at 2.36 eV, where ε is 11 + 26i across c and −5.9 + 22i along c."]}, "run_times": {"this_property": ["r²SCAN single point with independent-particle optics (5 atoms, 972 k-points, 486-point k-mesh for the optics, 88 bands, k·p interpolation between the k-points, spin-polarised): 2.0 min on 4 vCPUs (AMD EPYC)."]}}